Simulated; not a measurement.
{"formula": "InGa7As8", "space_group": "F-43m", "property": "refractive index and optical absorption", "method": {"name": "r²SCAN by independent particles, moved to HSE06's gap, without excitons, local fields, phonons or spin–orbit coupling", "program": "dft", "known_error": "In our tests on 54 crystals with direct gaps over 1.2 eV, it missed the refractive index measured below the gap by 3% on average, while Abbe numbers were about a quarter too high, and absorption near the edge was often only half the measured."}, "notes": ["The onsets share the error of HSE06's gap. In our tests on 150 semiconductors to which it gave 1 to 4 eV, HSE06 missed the measured gap by 0.3 eV on average, and was up to about 1 eV too narrow in ionic ones."], "caution": "Some of these results are doubtful; see the notes after them.", "values": {"refractive_index_at_long_wavelengths": 3.31, "electronic_permittivity": 10.9, "refractive_index_at_589_nm": 3.79, "abbe_number": null, "onset_of_direct_absorption_at_1_per_μm_eV": 1.11, "onset_above_band_gap_eV": 0.05, "onset_of_direct_absorption_at_10_per_μm_eV": 2.49, "direct_absorption_at_589_nm_per_μm": 5.5, "efficiency_of_an_ideal_solar_cell_0.5_μm_thick_by_direct_absorption_percent": 29.2}, "structure": {"cell": {"a": 11.448}, "sites": [["In", "4a", 0, 0, 0], ["Ga", "4b", 0.5, 0.5, 0.5], ["Ga", "24g", 0.0001, 0.25, 0.25], ["As", "16e", 0.1298, 0.1298, 0.1298], ["As", "16e", 0.625, 0.625, 0.625]], "relaxed_in": "r²SCAN", "starting_structure": "an ordered model of a disordered alloy, made by putting other elements into a structure from the Materials Project or the Crystallography Open Database and relaxing it with the learned potential PET-OMat"}, "ground_state": {"method": "r²SCAN", "program": "dft", "energy_above_hull_meV_per_atom": 14, "magnetic_order": "none"}, "notes_on_the_results": {"notes": ["Every transition is moved up by 0.38 eV, which makes the least direct gap 1.06 eV, as in HSE06. That is also its band gap.", "The transition across r²SCAN's least direct gap, at Γ, is allowed: its Kane energy 2|p|²/m is 14.26 eV, as a mean over polarisations. That is summed over the 3 transitions within about 0.03 eV of the lowest.", "Up to 8 eV, the mean ε₂, smoothed, has peaks of 12 at 3.0 eV and 27 at 4.9 eV.", "Light of 589 nm lies above the direct gap, so the index there is the real part of a complex one, which we haven't tested and which can change fast with the wavelength. The index rises by 0.5708 from 656 to 486 nm, for an Abbe number of 4.9, which doesn't count, since the crystal absorbs at or near those wavelengths.", "Sunlight (AM1.5G) offers 45.4 mA/cm² above the band gap of 1.06 eV, of which a film 500 nm thick on a mirror, with no reflection at its front, absorbs 41.6. With only the radiative loss of a perfect absorber with that gap, a film's efficiency would be 29.2%.", "Spin–orbit coupling, which is left out, narrows the band gap by 0.13 eV, and may move the onsets by as much.", "The remaining notes are on the crystal's structure and ground state.", "At its size, the gap in r²SCAN is typically 20 to 40% too narrow, by our tests, and can be under half the real one."]}, "run_times": {"this_property": ["HSE06 single point (16 atoms, 4×4×4 k-mesh): 41 s on 16 vCPUs (AMD EPYC).", "r²SCAN single point with independent-particle optics, 2 runs (16 atoms, 5×5×5 k-mesh): 27 s (1 k-point for the optics, 24 empty bands) and 5.9 min (70 empty bands) on 4 vCPUs (AMD EPYC).", "Together these used 36 vCPU-minutes."]}}